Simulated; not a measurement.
{"material": "amorphous SiO₂/largely crystalline HfO₂ with an oxide layer of Tc", "family": "dipole layers between amorphous silica and largely crystalline hafnia", "design": {"dopant": "Tc", "codopant": null, "share": 50}, "added_cations_1e14_per_cm2": {"Tc": 7.26}, "method": "Learned potentials made this structure. NEP89 quenched the two films, and PET-MAD relaxed them, and then, with every mass set to 25 u, melted the middle of the stack at 5000 K, held it at 3200 K for 4.5 ps, cooled it to 1400 K in 9 ps and then to 100 K, and relaxed it. r²SCAN at 500 eV (PAW, Γ point, dipole correction) then relaxed it for up to 12 steps, towards 0.12 eV/Å. Atoms tagged 0 stayed where the potentials put them, and those tagged 2 moved as one body. The undoped stacks' and crystalline oxides' values were calculated beforehand in the DFT code, with the same PAW files. A threshold shift is the vacuum step of a blank, which is the same stack with a layer of HfO₂, less this stack's. In trials with Tc alone, no chain of bonds joined the silica to the hafnia in 8 of 11 cells. The shift of such a cell is that of two separate faces with the oxide between them, and not of a bonded gate stack.", "check_against_measurements": "This method missed its check: for six elements, differences between mean shifts were 0.32 V off, where 0.25 was allowed and predicting no change gives 0.44. That supports a large change's direction, and not its size. The other quantities are unchecked. No measured shift was compared for Tc.", "limits": "There is no silicon channel, gate metal or fixed charge, and the layer was put at the interface by hand. The potentials have no explicit long-range electrostatics. PET-MAD's energies favour large dipoles more than r²SCAN's do, so it probably exaggerates differences between layers. The slab's free faces can set its gap. The melt's height is fixed by an assumed volume for each oxide, which the added thickness mostly repeats.", "note": "This is one small glass. Its step scatters from glass to glass by 0.6 to 1.2 V, depending on the layer, so only the mean of many is a prediction. A state's shares are as the DFT code divides it among the atoms, and another division would give other shares.", "zero_of_the_shifts": "The blank only adds HfO₂ to HfO₂, which should shift nothing, yet its vacuum step lies 0.26 ± 0.05 V from that of the stack with no layer, for an unknown cause. So the zero of these shifts is unsure by about that much, and those from the blank were mostly more negative than the measured ones.", "left_out_of_the_mean_because": "the gap was under 0.2 eV", "r2SCAN": {"vacuum_step_hafnia_less_silica_eV": 0.625, "slab_gap_eV": 0.069, "highest_filled_state_shares": {"Si": 0.0, "O": 0.95, "Hf": 0.05, "Tc": 0.0}, "lowest_empty_state_shares": {"Si": 0.01, "O": 0.46, "Hf": 0.0, "Tc": 0.53}, "threshold_shift_V": -2.252, "largest_force_left_eV_per_angstrom": 0.717, "dopants": {"Tc": {"effective_coordination_number": 3.93, "oxygen_bond_angstrom": 1.729, "share_of_its_oxygens_on_Si": 0.03, "share_of_its_oxygens_on_Hf": 0.37}}, "Si_O_Si_bridges": 46, "oxygens_on_one_Si": 4, "O_O_bonds": 1}, "structure_from_the_learned_potentials": {"cell_angstrom": [10.5, 10.5, 32.0], "elements": "Si Si O O Si O O Si O Si Si Si O O O O Si Si O O O O Si O O O O O Si O Si O O O O O Si O Si O Si O O O O O O O O O Si O Si Si Si Si O Si O O O O O Si Si O O O O O O Si O O O O O O Hf O O O O O Hf O O Hf O Hf O O Hf O O O Hf Hf O Hf Hf O O Hf O O O O Hf Hf O Hf Hf Hf O O O O Hf O O O O O O O Hf O Hf Hf O O Hf O O O O Hf Hf Hf O Hf O O O O O O Tc O O O O O Tc O Tc O O Tc O Tc Tc O O O O O O Tc O O O O O Tc O O O O", "tags": "100111101110010111010010101001011010100111000111111010001110000100111010112212212112222221111121121222211212222121211112221111112122212121211122111111111111111111111111111111111111", "positions_angstrom": [[7.3, 4.14, 12.028], [10.06, 7.42, 6.118], [2.42, 7.739, 7.256], [3.748, 8.236, 9.605], [9.803, 0.756, 11.774], [0.574, 3.389, 9.29], [6.286, 5.85, 9.75], [6.4, 3.985, 6.664], [6.412, 0.173, 10.762], [2.75, 1.629, 11.535], [7.455, 1.398, 13.677], [7.18, 6.887, 5.811], [9.618, 8.591, 7.169], [4.337, 1.416, 11.564], [2.889, 2.609, 8.18], [0.804, 9.173, 9.575], [0.722, 3.432, 10.901], [7.556, 4.887, 9.352], [6.654, 5.325, 5.721], [0.279, 4.894, 11.39], [2.307, 5.9, 5.46], [6.117, 7.909, 5.081], [5.076, 5.377, 10.748], [0.992, 3.598, 6.654], [4.196, 4.382, 9.804], [8.722, 7.001, 5.252], [10.083, 7.431, 11.305], [6.251, 1.048, 8.228], [8.091, 9.01, 7.534], [5.745, 4.635, 12.044], [3.432, 8.661, 8.106], [2.062, 0.724, 10.404], [0.211, 9.936, 12.031], [0.709, 1.144, 8.101], [7.548, 3.679, 10.474], [4.889, 4.062, 7.233], [9.528, 5.909, 11.158], [2.571, 5.163, 7.935], [4.986, 8.916, 5.706], [2.114, 8.163, 11.66], [1.513, 0.043, 9.017], [9.368, 0.394, 10.225], [0.806, 8.001, 5.214], [0.138, 6.085, 6.878], [6.625, 2.439, 6.083], [6.099, 0.554, 13.29], [8.491, 1.386, 9.592], [8.358, 5.401, 12.223], [10.411, 2.258, 11.711], [8.912, 5.738, 9.65], [3.661, 8.074, 11.198], [2.778, 10.134, 8.099], [0.654, 8.649, 11.131], [1.266, 2.675, 7.989], [3.678, 4.028, 8.3], [6.469, 0.862, 6.603], [4.259, 6.594, 11.443], [5.324, 0.17, 11.918], [9.108, 5.178, 17.152], [7.447, 4.266, 7.863], [7.717, 10.283, 6.547], [4.834, 8.659, 7.312], [3.55, 8.438, 5.019], [7.178, 0.397, 9.394], [1.484, 5.181, 6.709], [7.299, 7.582, 7.297], [2.279, 3.146, 11.3], [7.704, 9.421, 9.017], [8.678, 0.691, 12.903], [5.354, 0.035, 5.678], [4.521, 9.254, 11.95], [2.321, 7.546, 5.641], [3.823, 10.412, 15.037], [7.82, 4.463, 23.275], [3.64, 4.436, 26.93], [6.086, 7.93, 26.978], [7.713, 0.844, 23.273], [6.405, 6.178, 25.165], [7.522, 0.93, 25.445], [0.663, 6.209, 21.512], [3.684, 6.175, 24.969], [2.603, 9.904, 21.285], [2.621, 8.168, 23.248], [8.939, 9.678, 24.969], [7.523, 4.429, 25.451], [8.893, 7.93, 26.926], [3.639, 0.931, 26.921], [2.274, 7.927, 25.447], [6.08, 0.926, 26.97], [1.25, 4.215, 21.595], [2.509, 0.935, 23.351], [2.532, 2.557, 21.315], [9.191, 9.664, 22.858], [4.29, 5.087, 15.376], [8.887, 0.932, 26.922], [4.959, 1.135, 22.442], [1.375, 8.126, 21.72], [10.187, 6.178, 26.554], [10.342, 7.978, 23.151], [2.274, 4.429, 25.452], [4.939, 9.676, 26.549], [6.404, 2.68, 25.163], [1.159, 9.679, 25.167], [7.461, 0.966, 17.217], [3.5, 1.737, 18.836], [6.084, 4.425, 26.981], [4.582, 2.537, 14.713], [8.933, 2.683, 24.969], [4.936, 6.177, 26.557], [2.27, 0.93, 25.45], [3.684, 2.686, 24.971], [9.411, 6.161, 22.906], [7.525, 7.928, 25.451], [3.792, 2.799, 22.896], [1.155, 6.178, 25.16], [10.28, 4.347, 23.055], [2.186, 1.835, 15.929], [7.756, 7.943, 23.265], [9.078, 2.659, 22.84], [8.891, 4.436, 26.927], [3.687, 9.676, 24.965], [1.154, 2.679, 25.16], [10.486, 2.608, 21.336], [5.478, 9.267, 21.801], [2.396, 4.284, 23.246], [2.212, 3.838, 13.952], [1.214, 0.952, 21.643], [5.253, 3.375, 20.264], [10.186, 9.677, 26.556], [6.651, 4.605, 21.549], [0.836, 7.926, 26.977], [0.83, 0.93, 26.979], [4.936, 2.678, 26.556], [8.765, 10.395, 18.49], [0.834, 4.426, 26.977], [0.838, 1.047, 19.376], [3.643, 7.929, 26.919], [3.839, 9.82, 22.817], [10.185, 2.679, 26.554], [6.832, 7.797, 21.423], [6.941, 7.908, 19.261], [6.673, 0.75, 21.49], [6.41, 9.677, 25.157], [8.933, 6.18, 24.969], [1.936, 6.556, 14.546], [5.622, 6.291, 21.296], [2.7, 7.547, 20.147], [7.619, 2.586, 21.367], [2.497, 6.274, 18.977], [1.016, 6.457, 18.221], [8.691, 2.506, 17.836], [0.736, 8.923, 18.578], [0.111, 9.672, 21.315], [7.947, 9.707, 21.221], [4.99, 2.458, 18.813], [7.42, 2.937, 13.103], [5.469, 3.718, 15.997], [6.324, 1.168, 19.224], [5.269, 3.998, 22.773], [7.232, 8.013, 17.551], [8.215, 6.18, 21.332], [0.046, 10.426, 18.327], [3.193, 1.417, 14.675], [3.724, 6.405, 17.829], [10.262, 0.915, 23.126], [5.729, 2.021, 17.005], [7.459, 4.61, 19.303], [0.295, 0.358, 16.72], [6.981, 4.227, 15.656], [2.508, 5.072, 15.091], [7.693, 1.296, 15.271], [10.251, 4.34, 19.459], [6.682, 9.586, 16.919], [6.409, 6.786, 16.764], [8.86, 7.837, 17.2], [8.896, 4.166, 18.462], [2.304, 1.179, 13.077], [2.52, 4.762, 19.856], [4.92, 4.035, 17.777], [1.761, 4.592, 16.528]]}, "structure_after_r2SCAN": {"cell_angstrom": [10.5, 10.5, 32.0], "elements": "Si Si O O Si O O Si O Si Si Si O O O O Si Si O O O O Si O O O O O Si O Si O O O O O Si O Si O Si O O O O O O O O O Si O Si Si Si Si O Si O O O O O Si Si O O O O O O Si O O O O O O Hf O O O O O Hf O O Hf O Hf O O Hf O O O Hf Hf O Hf Hf O O Hf O O O O Hf Hf O Hf Hf Hf O O O O Hf O O O O O O O Hf O Hf Hf O O Hf O O O O Hf Hf Hf O Hf O O O O O O Tc O O O O O Tc O Tc O O Tc O Tc Tc O O O O O O Tc O O O O O Tc O O O O", "tags": "100111101110010111010010101001011010100111000111111010001110000100111010112212212112222221111121121222211212222121211112221111112122212121211122111111111111111111111111111111111111", "positions_angstrom": [[7.256, 4.219, 12.0], [10.06, 7.42, 6.118], [2.42, 7.739, 7.256], [3.721, 8.276, 9.618], [9.741, 0.799, 11.959], [0.59, 3.406, 9.282], [6.21, 5.879, 9.694], [6.4, 3.985, 6.664], [6.131, 0.083, 10.658], [2.645, 1.654, 11.602], [7.391, 1.535, 13.727], [7.18, 6.887, 5.811], [9.618, 8.591, 7.169], [4.214, 1.4, 11.797], [2.889, 2.609, 8.18], [0.732, 9.261, 9.602], [0.668, 3.464, 10.899], [7.511, 4.941, 9.331], [6.654, 5.325, 5.721], [0.217, 4.941, 11.332], [2.307, 5.9, 5.46], [6.117, 7.909, 5.081], [5.019, 5.407, 10.721], [0.992, 3.598, 6.654], [4.164, 4.361, 9.81], [8.722, 7.001, 5.252], [10.011, 7.491, 11.276], [6.251, 1.048, 8.228], [8.091, 9.01, 7.534], [5.705, 4.703, 12.015], [3.432, 8.661, 8.106], [2.074, 0.765, 10.398], [0.151, 9.958, 12.105], [0.709, 1.144, 8.101], [7.507, 3.747, 10.453], [4.889, 4.062, 7.233], [9.476, 5.969, 11.132], [2.571, 5.163, 7.935], [4.986, 8.916, 5.706], [2.04, 8.185, 11.644], [1.522, 0.065, 9.027], [9.061, 0.318, 10.531], [0.806, 8.001, 5.214], [0.138, 6.085, 6.878], [6.625, 2.439, 6.083], [6.191, 0.546, 13.211], [8.344, 1.362, 9.793], [8.311, 5.472, 12.194], [10.332, 2.268, 11.624], [8.853, 5.809, 9.622], [3.593, 8.089, 11.212], [2.778, 10.134, 8.099], [0.581, 8.707, 11.15], [1.266, 2.675, 7.989], [3.678, 4.028, 8.3], [6.469, 0.862, 6.603], [4.168, 6.596, 11.411], [5.24, 0.142, 11.972], [8.025, 6.332, 16.878], [7.447, 4.266, 7.863], [7.717, 10.283, 6.547], [4.834, 8.659, 7.312], [3.55, 8.438, 5.019], [7.084, 0.353, 9.432], [1.484, 5.181, 6.709], [7.299, 7.582, 7.297], [2.21, 3.187, 11.378], [7.69, 9.418, 9.01], [8.797, 0.871, 13.256], [5.354, 0.035, 5.678], [4.43, 9.23, 12.038], [2.321, 7.546, 5.641], [3.933, 10.521, 14.771], [7.041, 5.53, 23.064], [2.864, 5.502, 26.729], [5.31, 8.996, 26.777], [6.94, 1.915, 23.073], [5.63, 7.244, 24.965], [6.746, 1.996, 25.245], [-0.12, 7.255, 21.292], [2.909, 7.241, 24.768], [1.841, 10.948, 21.057], [1.841, 9.211, 23.007], [8.163, 10.744, 24.768], [6.747, 5.495, 25.251], [8.117, 8.996, 26.726], [2.863, 1.997, 26.72], [1.498, 8.993, 25.246], [5.305, 1.992, 26.77], [0.482, 5.282, 21.428], [1.719, 1.981, 23.138], [1.771, 3.617, 21.107], [8.436, 10.728, 22.655], [2.832, 5.199, 14.982], [8.111, 1.998, 26.721], [4.154, 2.174, 22.252], [0.609, 9.18, 21.475], [9.411, 7.244, 26.354], [9.591, 9.051, 22.917], [1.498, 5.495, 25.251], [4.163, 10.742, 26.348], [5.628, 3.746, 24.962], [0.383, 10.745, 24.967], [6.693, 1.856, 17.175], [2.726, 2.728, 18.64], [5.309, 5.491, 26.78], [4.03, 2.874, 14.352], [8.157, 3.749, 24.768], [4.16, 7.243, 26.356], [1.495, 1.996, 25.249], [2.908, 3.752, 24.77], [8.654, 7.233, 22.719], [6.75, 8.994, 25.25], [2.991, 3.835, 22.715], [0.379, 7.244, 24.959], [9.511, 5.403, 22.872], [2.131, 1.69, 15.999], [6.999, 9.004, 23.052], [8.301, 3.736, 22.63], [8.115, 5.502, 26.726], [2.911, 10.742, 24.764], [0.378, 3.745, 24.959], [9.707, 3.689, 21.109], [4.723, 10.317, 21.632], [1.636, 5.35, 23.04], [0.622, 3.697, 14.076], [0.448, 2.016, 21.451], [4.272, 4.582, 19.914], [9.41, 10.743, 26.356], [5.899, 5.692, 21.354], [0.06, 8.992, 26.776], [0.054, 1.996, 26.778], [4.16, 3.744, 26.355], [8.054, 11.459, 18.363], [0.058, 5.492, 26.776], [0.137, 2.087, 19.176], [2.867, 8.995, 26.719], [3.054, 10.86, 22.617], [9.409, 3.745, 26.353], [6.088, 8.863, 21.229], [6.405, 8.741, 19.039], [5.889, 1.798, 21.378], [5.634, 10.743, 24.957], [8.157, 7.246, 24.768], [0.304, 6.421, 14.339], [4.861, 7.369, 21.1], [1.836, 8.521, 19.798], [6.808, 3.652, 21.14], [1.56, 7.241, 18.646], [0.077, 7.421, 17.878], [7.655, 3.628, 17.509], [-0.059, 9.896, 18.498], [-0.664, 10.752, 21.092], [7.172, 10.773, 21.01], [4.185, 3.509, 18.594], [7.363, 3.017, 13.051], [4.459, 4.334, 15.58], [5.47, 2.292, 19.093], [4.492, 4.981, 22.461], [6.345, 9.003, 17.336], [7.462, 7.231, 21.135], [-0.654, 11.426, 18.192], [3.028, 1.416, 14.625], [2.754, 7.268, 17.458], [9.482, 1.995, 22.914], [4.928, 2.867, 16.737], [6.48, 5.673, 19.079], [-0.355, 1.316, 16.587], [5.796, 5.12, 15.039], [1.023, 5.052, 15.008], [7.26, 1.672, 15.32], [9.246, 5.387, 19.142], [5.574, 10.595, 17.108], [5.466, 7.806, 16.567], [7.883, 9.078, 16.672], [7.888, 5.275, 18.17], [2.022, 1.22, 13.092], [1.558, 5.736, 19.534], [3.987, 4.902, 17.321], [0.492, 4.782, 16.588]]}, "run_times": ["melt and quench of 2 cells with the learned potential PET-MAD, 64 runs (180 atoms): 2,883 to 8,793 s each on 4 vCPUs (AMD EPYC, Intel Xeon).", "r²SCAN relaxation, 114 runs (180 atoms): 167 to 1,161 s each on 16 vCPUs (AMD EPYC, Intel Xeon).", "HSE06 single point, 4 runs (180 atoms): 916 to 1,909 s each on 16 vCPUs (AMD EPYC, Intel Xeon).", "r²SCAN relaxation (180 atoms): 895 s on 16 vCPUs (AMD EPYC)."]}